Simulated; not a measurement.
{"formula": "Ca3Al2N4", "space_group": "C2/m", "property": "spin–orbit splittings at the band edges", "method": {"name": "r²SCAN with spin–orbit coupling", "program": "dft", "known_error": "In our tests on 11 semiconductors with no atom heavier than tellurium, r²SCAN's split-off energies were typically 5% under the measured ones (in Carrier and Wei, arXiv:cond-mat/0403409), while its gaps are usually too narrow, and its spin splittings have had only one test against measurement (Sakano et al., arXiv:1205.3005)."}, "notes": ["The bands, and so the gap, were made self-consistent with spin–orbit coupling, with no atom moved.", "The crystal has an inversion, which with time reversal keeps every level twofold, so no band's spins are split.", "The remaining notes are on the crystal's structure and ground state.", "The gap in r²SCAN is typically 20 to 30% too narrow, by our tests."], "values": {"r²SCAN_gap_without_the_coupling_eV": 1.81, "r²SCAN_gap_with_the_coupling_eV": 1.81, "valence_top_at": "Γ", "conduction_bottom_at": "Γ", "valence_spin_splitting_meV": 0, "valence_spin_splitting_coefficient_α_eV_Å": 0, "conduction_spin_splitting_meV": 0, "conduction_spin_splitting_coefficient_α_eV_Å": 0}, "structure": {"cell": {"a": 11.366, "b": 3.36, "c": 8.721, "beta": 130.73}, "sites": [["Ca", "2a", 0, 0, 0], ["Ca", "4i", 0.1724, 0, 0.7893], ["Al", "4i", 0.357, 0, 0.6402], ["N", "4i", 0.2396, 0, 0.3559], ["N", "4i", 0.433, 0, 0.1395]], "relaxed_in": "r²SCAN", "starting_structure": "a calculated one from the Alexandria database"}, "ground_state": {"method": "r²SCAN", "program": "dft", "energy_above_hull_meV_per_atom": 32, "magnetic_order": "none"}, "notes_on_the_results": {"notes": ["Without the coupling, neither edge is a threefold level that lies clear of the other bands, so no split-off energy is given.", "The remaining notes are on the crystal's structure and ground state.", "The crystal lies 32 meV per atom above another structure of this formula, a measured one (COD 4321678) in space group P2_12_12_1."]}, "run_times": {"this_property": ["r²SCAN+SOC single point with band energies (9 atoms, 81 k-points, with a search for the band edges over many further k-points): 7 s on 16 vCPUs (Intel Xeon)."]}}